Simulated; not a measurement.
{"formula": "EuRhTeO6", "space_group": "P-31c", "property": "magnetic ground state among collinear orders", "method": {"name": "r²SCAN", "program": "dft", "known_error": "On compounds whose moments are Eu's in our tests, it told rightly whether a magnet has a net moment or is an antiferromagnet in 40 of 65, gave a net moment to 25 of the 51 antiferromagnets, and gave moments to all 6 that have no magnetic order. Its competing phases and elements may have used any of our builds. Put on one zero, their energies agreed within 0.13 meV per atom in nine of ten, but about one magnetic run in fifty ended in another state."}, "notes": ["The moments are spins alone, and a site's is that within a sphere whose radius is about 0.4 of its atom's shortest bond.", "The values with spin–orbit coupling rest on a further run, with no atom moved and the spins started along c. All the others leave it out.", "The polarisation is averaged over about 0.1 eV.", "r²SCAN can make the volume of a compound of divalent Eu 5% too small. It also binds trivalent Eu too weakly, by about 0.6 eV for each Eu atom beyond its usual error, in our test against measurement.", "r²SCAN can choose the wrong magnetic order in a metal."], "caution": "Some of these results are doubtful; see the notes after them.", "structure": {"cell": {"a": 5.205, "c": 10.087}, "sites": [["Eu", "2b", 0, 0, 0], ["Rh", "2c", "1/3", "2/3", 0.25], ["Te", "2d", "2/3", "1/3", 0.25], ["O", "12i", 0.0116, 0.3696, 0.6429]], "relaxed_in": "r²SCAN", "starting_structure": "a guess, made by putting other elements into another crystal's structure, and relaxing or resizing it with learned potentials"}, "values": {"magnetic_order": "ferromagnetic", "kind_of_order_is_decided_in_this_method": true, "net_moment_μB_per_formula_unit": 6.0, "magnetisation_T": 0.59, "site_moments_μB": {"Eu": 6.15, "Rh": -0.13, "O": -0.03}, "spin_polarisation_at_fermi_level_percent": 100, "whole_band_gap_of_the_insulating_spin_eV": 2.69, "with_spin_orbit": {"sizes_of_spin_moments_μB": {"Eu": 6.11}, "net_spin_moment_μB_per_formula_unit": 5.98}, "without_it_on_the_same_k_points": {"sizes_of_spin_moments_μB": {"Eu": 6.15}, "net_spin_moment_μB_per_formula_unit": 6.0}, "list_of_orders_from_another_structure_or_filling": [{"order": "parallel spins", "energy_meV_per_magnetic_atom": 0}, {"order": "spins opposed in none of the Eu–Eu pairs at 5.04 Å and all at 5.20 Å", "energy_meV_per_magnetic_atom": 4.8}, {"order": "spins opposed in none of the Eu–Eu pairs at 5.04 Å and half at 5.20 Å", "energy_meV_per_magnetic_atom": 4.8}, {"order": "spins opposed in all of the Eu–Eu pairs at 5.04 Å and all at 5.20 Å", "energy_meV_per_magnetic_atom": 9.1}]}, "ground_state": {"method": "r²SCAN", "program": "dft", "energy_above_hull_meV_per_atom": 0}, "notes_on_the_results": {"notes": ["By their coarse meshes of k-points, the list's energies can be several meV off.", "The runs in the list of orders had another structure, spin state or filling of the orbitals than the ground state, so their energies don't measure the coupling of its spins.", "Its Eu has a moment of about 6 μB, which marks it as trivalent, or nearly so. The real trivalent ion has no moment in its ground state, since its orbital moment, which is left out here, cancels its spin. r²SCAN also puts its one empty majority-spin 4f level at or just above the Fermi level, which closes any real gap or makes it far too narrow.", "This is the lowest state found from 16 collinear starts. The list's distances and energies, per Eu, are from rougher runs with fewer k-points, on one structure close to the final one. With the two compared states relaxed and with the full k-points, the best other state lies 4.7 meV per Eu higher. The list leaves out further states, from +10.6 up.", "Parallel spins gain 55 meV per Eu on leaving the crystal's symmetry, under which the electrons share a degenerate level's orbitals equally. That comes from filling some of those orbitals rather than others, together with the distortion, and mostly from the filling if the atoms hardly move.", "Spin–orbit coupling, which the search of orders leaves out, splits an f shell's levels by itself, so the real crystal may gain nothing by distorting.", "A distortion to a lower symmetry strains the crystal by up to 0.4%, which is averaged out in the structure that is given.", "It is a half-metal, with its gap in the minority spin. r²SCAN puts europium's filled 4f states too high, which often closes a gap, and then makes its magnetic order and spin polarisation unreliable. In that functional the crystal's electrons nearly fill whole bands, so the real one may well be a semiconductor."]}}